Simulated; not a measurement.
{"film": "amorphous In₂O₃", "defect": "one added H", "method": "Plane-wave PAW DFT in VASP 6.6.1, with the potentials In_d, Ga_d_GW, Zn, O and H, at 450 eV, in a periodic amorphous cell of about 72 metal atoms, made self-consistent at the one k-point (¼, ¼, ¼). Each run begins with a rough one in PBEsol, which in a charged cell gives a BRMIX warning, as it starts from neutral atoms. Every run is a single point at a structure that r²SCAN relaxed in our DFT code, in a cell that a learned potential had quenched. A defect's structure is a minimum from a search about one site. It needn't be the lowest there, nor its charge the stable one. The cell has one defect for about 100 O, and a uniform background cancels any charge. Its O are matched to the perfect film's by the least movement, which also names any vacant site, and a distance from the defect is from the nearest of that site and its H. The O K edge is the absorption of X-rays by one O's 1s electron, in the dipole approximation, as the mean of three polarisations. The cell is made self-consistent, without spin, with a whole 1s electron or half of one taken from that O and from the cell, in the meta-GGA r²SCAN or LAK. With that density held, the empty levels are found at four special k-points. A line's energy is its level, plus the cost in total energy of the whole hole in the same functional, plus one constant for each method, which puts crystalline ZnO's highest peak at 537.6 eV, the median of seven published spectra, which span 1.1 eV. Lines are Gaussians, 1 eV wide at half height, and there are no vibrations or excitations of a second electron. Everything is for 528 to 548 eV. The edge is where the cross-section first reaches 0.25 Mb, the mean energy is weighted by it, and a peak is a maximum that stands out by 3% of the highest. An initial-state shift is the depth of r²SCAN's 1s level with no hole, less the mean in the perfect cell. For that, the levels of the half of the atoms that lie furthest from the defect are aligned with the perfect cell's. The O is the hydroxyl's, or at a vacancy the one within 4 Å whose level the vacancy changes most, up or down. It's compared with the O at the same site of the perfect film. A film's spectrum would be the mean over all its O. The initial-state shifts aren't corrected for the charged defect's periodic images or background. In, Ga and Zn count as bonded to O within 2.65, 2.35 and 2.5 Å, and to H within 2.45, 2.2 and 2.25, and H to O within 1.3.", "film's_making": "The film is modelled by 7 cubic, periodic and stoichiometric cells of 180 atoms, with no surface and no hydrogen of their own. A learned potential cooled each from a melt, at 30 K/ps from 1,900 to 700 K, at no pressure. Most compositions were cooled more slowly, but those like this one then tend to crystallise. 5 more of this film's cells were dropped for beginning to crystallise. r²SCAN relaxed the cells to zero pressure, though a cube keeps a shear stress of about 1 GPa, and aged them: it put a vacancy (neutral, and +2) or a proton at each O, or a hydride beside each metal atom, relaxed, undid that and relaxed again, and kept any form that was over 0.04 eV lower with no O–O or metal–metal bond. A wider search can still find lower ones. A sputtered or ALD film isn't made so, and its structure may differ.", "known_errors": "At three sites in r²SCAN with a whole hole, a 3×3×3 mesh in place of the four k-points changed the cross-section by 1% on average, and moved the edge and peaks by at most 0.1 eV, though a faint peak can come or go. No larger cell was tried, and no second code has repeated a spectrum.", "lab_check": "Six measured peaks of crystalline β-Ga₂O₃, In₂O₃ and Mg(OH)₂ were compared with our nearest ones. On the scale that we had fixed beforehand, from the highest peaks of ZnO and MgO, r²SCAN's with a whole hole were 1.0 eV off on average, or 30% of the peaks' spacing, which misses our bar of 15%. That matched different peaks of MgO, so after seeing the spectra we set the scale here on ZnO alone. On it the miss is 0.5 eV (15%) with a whole hole in either functional, which is no fresh test. Half a hole does as well on the oxides, but gives no separate first peak in the hydroxide. The heights weren't checked, and we found no measured spectrum of a film like these or of a defect.", "series": "O K edges: added H atoms in amorphous In₂O₃", "cell": {"name": "cell 6, site 176", "atoms_with_no_defect": "In72 O108", "side_Å": 13.45, "film's_density_g/cm³": 6.77}, "charge": "+1", "hydrogen_is": "a hydroxyl", "atoms_within_4_Å_of_the_defect_or_described_below,_by_their_numbers_in_this_cell,_xyz_in_Å": "H 180: 0.00 0.00 0.00; O 176: -0.39 -0.76 -0.47; O 158: 0.63 1.86 -0.49; O 97: 1.25 -0.74 1.79; In 48: -1.12 -1.72 1.26; In 42: -0.79 1.21 -1.92; In 54: 2.24 0.91 0.64; In 60: 1.31 -1.64 -1.68; O 125: -2.33 1.59 -0.16; O 143: -1.30 -0.01 2.59; O 109: 2.81 -0.42 -0.95; O 101: 0.23 -0.40 -3.08; O 174: 1.30 1.98 2.26; In 56: 0.08 3.36 0.96; O 149: -2.55 -0.03 -2.54; In 61: -2.67 1.44 1.93; O 94: -3.24 -1.40 0.76; In 7: 0.61 0.47 3.54; O 113: 2.13 -3.11 -0.11; In 23: -1.54 -1.78 -3.03; O 153: -0.09 -3.11 -2.29; In 13: -3.81 0.15 -0.75; In 58: 2.76 -2.13 1.74; O 119: -0.87 -3.76 0.59", "about_this_form": ["This form is a minimum in r²SCAN, but not in HSE06. Relaxing it in HSE06 in our DFT code led to another structure, with a move of 0.8 Å. All values here, HSE06's included, are at r²SCAN's structure."], "O": "atom 176", "is": "a hydroxyl's O", "neighbours_(and_how_many_O_each_metal_has)": "In at 2.10 Å (6 O), In at 2.27 Å (6 O), In at 2.48 Å (7 O); H at 0.973 Å", "from_the_defect_Å": 0.97, "in_the_perfect_film": "In at 2.05 Å (6 O), In at 2.14 Å (6 O), In at 2.24 Å (7 O), In at 2.57 Å (6 O)", "moved_from_there_Å": 0.33, "initial-state_shift_in_r²SCAN_eV": 1.14, "of_which_the_change_from_the_perfect_film_eV": 1.56, "absorption_in_the_perfect_film": {"cross-section_in_Mb_at_every_0.5_eV_from_528_eV": {"r²SCAN, whole hole": "0.00 0.00 0.00 0.01 0.02 0.06 0.12 0.24 0.51 0.83 1.05 1.10 0.85 0.51 0.38 0.45 0.58 0.63 0.69 0.79 0.81 0.74 0.72 0.74 0.67 0.55 0.47 0.42 0.36 0.31 0.28 0.26 0.25 0.25 0.25 0.25 0.27 0.31 0.34 0.37 0.38", "r²SCAN, half a hole": "0.00 0.00 0.01 0.03 0.05 0.09 0.15 0.29 0.52 0.80 1.13 1.25 0.94 0.55 0.45 0.56 0.64 0.70 0.84 0.96 0.91 0.86 0.90 0.93 0.86 0.75 0.66 0.55 0.44 0.38 0.34 0.31 0.30 0.30 0.28 0.29 0.32 0.35 0.38 0.39 0.40", "LAK, whole hole": "0.00 0.00 0.00 0.01 0.03 0.06 0.12 0.25 0.50 0.80 1.00 1.07 0.86 0.54 0.40 0.46 0.56 0.60 0.66 0.76 0.77 0.69 0.67 0.70 0.65 0.54 0.46 0.41 0.36 0.30 0.28 0.25 0.24 0.25 0.25 0.25 0.27 0.30 0.34 0.37 0.38"}, "peaks_in_eV_(and_Mb)": {"r²SCAN, whole hole": "533.3 (1.11), 537.8 (0.82)", "r²SCAN, half a hole": "533.4 (1.26), 537.5 (0.96), 539.4 (0.93)", "LAK, whole hole": "533.4 (1.08), 537.8 (0.79)"}, "edge_eV": {"r²SCAN, whole hole": 531.51, "r²SCAN, half a hole": 531.38, "LAK, whole hole": 531.51}, "mean_energy_eV": {"r²SCAN, whole hole": 538.12, "r²SCAN, half a hole": 538.22, "LAK, whole hole": 538.11}}, "absorption_with_the_defect": {"cross-section_in_Mb_at_every_0.5_eV_from_528_eV": {"r²SCAN, whole hole": "0.00 0.00 0.00 0.00 0.00 0.00 0.00 0.00 0.01 0.04 0.11 0.23 0.48 0.83 1.14 1.45 1.45 0.99 0.69 0.73 0.78 0.80 0.83 0.90 0.87 0.71 0.60 0.58 0.57 0.56 0.55 0.49 0.40 0.30 0.25 0.24 0.24 0.21 0.22 0.23 0.25", "r²SCAN, half a hole": "0.00 0.00 0.00 0.00 0.00 0.00 0.00 0.01 0.03 0.06 0.10 0.20 0.41 0.64 0.85 1.06 1.05 0.85 0.78 0.85 0.90 0.96 1.06 1.21 1.13 0.94 0.82 0.78 0.77 0.79 0.77 0.67 0.50 0.38 0.35 0.34 0.29 0.27 0.27 0.27 0.30", "LAK, whole hole": "0.00 0.00 0.00 0.00 0.00 0.00 0.00 0.00 0.01 0.04 0.09 0.20 0.40 0.74 1.12 1.47 1.57 1.11 0.70 0.69 0.74 0.74 0.77 0.83 0.86 0.73 0.60 0.55 0.56 0.54 0.53 0.50 0.42 0.32 0.25 0.23 0.23 0.22 0.22 0.23 0.24"}, "peaks_in_eV_(and_Mb)": {"r²SCAN, whole hole": "535.7 (1.52), 539.7 (0.91)", "r²SCAN, half a hole": "535.7 (1.09), 539.6 (1.22)", "LAK, whole hole": "535.8 (1.60), 539.8 (0.87)"}, "edge_eV": {"r²SCAN, whole hole": 533.56, "r²SCAN, half a hole": 533.64, "LAK, whole hole": 533.66}, "mean_energy_eV": {"r²SCAN, whole hole": 538.97, "r²SCAN, half a hole": 539.63, "LAK, whole hole": 538.99}}, "change_from_the_perfect_film_eV": {"edge": {"r²SCAN, whole hole": 2.05, "r²SCAN, half a hole": 2.26, "LAK, whole hole": 2.15}, "mean energy": {"r²SCAN, whole hole": 0.86, "r²SCAN, half a hole": 1.41, "LAK, whole hole": 0.89}}, "run_times": ["r²SCAN ground state, with core levels and field gradients, in VASP, 2 runs (180 to 181 atoms): 550 to 570 s each on 16 vCPUs (AMD EPYC).", "r²SCAN single point with a core hole, and its absorption at that density, in VASP, 2 runs (180 to 181 atoms): 2,053 to 2,189 s each on 16 vCPUs (AMD EPYC, Intel Xeon).", "r²SCAN single point with half a core hole, and its absorption at that density, in VASP, 2 runs (180 to 181 atoms): 2,156 to 2,363 s each on 16 vCPUs (Intel Xeon).", "LAK single point with a core hole, and its absorption at that density, in VASP, 2 runs (180 to 181 atoms): 2,111 to 2,905 s each on 16 vCPUs (AMD EPYC, Intel Xeon).", "LAK ground state, with core levels and field gradients, in VASP, 2 runs (180 to 181 atoms): 680 to 957 s each on 16 vCPUs (AMD EPYC, Intel Xeon)."]}